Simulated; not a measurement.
{"formula": "ZrRhSn", "space_group": "P-62c", "property": "relaxed structure and formation energy", "method": {"name": "r²SCAN", "program": "dft", "known_error": "On alloys and other crystals with few anions or none in our tests, it missed measured formation enthalpies by 0.05 eV per atom and volumes by 1.5% on average. Its competing phases and elements may have used one too. Put on one zero, their energies agreed within 0.13 meV per atom in nine of ten, but about one magnetic run in fifty ended in another state."}, "notes": ["A learned potential took the relaxation's first steps, and DFT finished it. No distortion of lower symmetry was looked for, except any that an order of spins or orbitals brings, so the crystal may be unstable against one.", "The values with spin–orbit coupling rest on a further run, with no atom moved. All the others leave it out.", "The hull is built from a list of measured and predicted phases of these elements, in the same method. Most of those were relaxed by a learned potential and then loosely by DFT, which in a few left the potential's cell as it was.", "In our tests the cohesive energies of 22 transition metals missed by 0.4 eV per atom on average, and a compound carries its elements' errors in proportion.", "The states at the Fermi level are averaged over about 0.1 eV.", "A label such as Rh1 counts that element's sites, in the structure's order.", "The formation energy is relative to ω-Zr (lower in r²SCAN than its usual form), fcc Rh and grey Sn.", "r²SCAN puts grey tin, the reference for Sn, about 0.1 eV per atom too far below white tin, the metal (against the real difference in Mehl et al., arXiv:2010.07168). So a metal's formation energy can be about 0.1 eV too high for each Sn atom, as our fit to measured intermetallics also finds, with a wide scatter. That changes its energy above the hull only where elemental Sn is a competing phase."], "values": {"formation_energy_eV_per_atom": -0.838, "energy_above_hull_meV_per_atom": 0, "cohesive_energy_eV_per_atom": 5.64, "band_gap_eV": 0.0, "states_at_fermi_level_per_eV_per_atom": 0.4, "unenhanced_sommerfeld_coefficient_mJ_per_K2_per_mol_of_atoms": 0.95, "density_g_per_cm3": 9.12, "volume_Å3_per_atom": 18.98, "magnetic_order": "none", "formation_energy_with_spin_orbit_eV_per_atom": -0.837, "band_gap_with_spin_orbit_eV": 0.0, "states_at_fermi_level_with_spin_orbit_per_eV_per_atom": 0.4, "dimensions_of_bonding": 3, "is_polar": false, "nearest_neighbours_Å": {"Rh–Sn": 2.69, "Zr–Rh": 2.82}, "neighbours": {"Zr": "5 Rh (2 at 2.82, 1 at 2.92 and 2 at 3.00 Å), 6 Sn (2 at 3.06, 2 at 3.11 and 2 at 3.22 Å) and 4 Zr (2 at 3.66 and 2 at 3.73 Å)", "Rh1": "6 Sn at 2.69 Å and 3 Zr at 2.92 Å", "Rh2": "3 Sn at 2.73 Å, 6 Zr (3 at 2.82 and 3 at 3.00 Å) and 1 Rh at 3.13 Å", "Sn": "4 Rh (2 at 2.69 and 2 at 2.73 Å) and 6 Zr (2 at 3.06, 2 at 3.11 and 2 at 3.22 Å)"}, "shortest_distances_of_other_pairs_Å": {"Sn–Sn": 3.43}, "lowest_mixture_of_other_formulas": [{"formula": "Zr2Rh3Sn2", "space_group": "R3m", "share_of_atoms": 0.778, "formation_energy_eV_per_atom": -0.867, "structure_is_by_analogy": true}, {"formula": "Zr5Sn4", "space_group": "P6_3/mcm", "share_of_atoms": 0.167, "formation_energy_eV_per_atom": -0.65, "structure_is_from": "the Materials Project"}, {"formula": "ZrSn2", "space_group": "Fddd", "share_of_atoms": 0.056, "formation_energy_eV_per_atom": -0.434, "structure_is_from": "the Materials Project"}], "energy_above_that_mixture_meV_per_atom": -32}, "structure": {"cell": {"a": 7.352, "c": 7.299}, "sites": [["Zr", "6h", 0.0162, 0.4056, 0.25], ["Rh", "2b", 0, 0, 0.25], ["Rh", "4f", "1/3", "2/3", 0.5355], ["Sn", "6g", 0.7306, 0, 0]], "relaxed_in": "r²SCAN", "before_relaxation": {"source": "a calculated one from the Materials Project", "space_group": "P-62c", "cell": {"a": 7.361, "c": 7.296}, "sites": [["Zr", "6h", 0.0169, 0.4057, 0.25], ["Rh", "2b", 0, 0, 0.25], ["Rh", "4f", "1/3", "2/3", 0.5356], ["Sn", "6g", 0.7303, 0, 0]]}}, "notes_on_the_results": {"notes": ["Another structure of this formula, one from the Materials Project in space group P-62m, lies 13 meV per atom above the crystal.", "The relaxed crystal is itself among the listed phases, one from the Materials Project, and the Materials Project or the COD lists a sample in its space group.", "No lower state came from starting with parallel spins."]}, "run_times": {"relaxation_and_ground_state": ["r²SCAN single point, 5 runs (18 atoms): from 13 s (5×5×5 k-mesh, light settings) to 69 s (5×5×5 k-mesh, spin-polarised, light settings) on 4 vCPUs (Intel Xeon), summing to 3.3 min.", "r²SCAN relaxation (18 atoms, 5×5×5 k-mesh, 6 steps): 37 s on 4 vCPUs (Intel Xeon 6975P-C).", "r²SCAN single point with band energies (18 atoms, 162 k-points, bands at 80 k-points): 95 s on 4 vCPUs (Intel Xeon 6975P-C).", "r²SCAN single point with density of states (18 atoms, 4×4×4 k-mesh, 8×8×8 k-mesh for the density of states): 27 s on 4 vCPUs (Intel Xeon Platinum 8559C).", "r²SCAN+SOC single point with density of states (18 atoms, 4×4×4 k-mesh, 8×8×8 k-mesh for the density of states): 3.1 min on 4 vCPUs (Intel Xeon 6975P-C).", "Together these used 36 vCPU-minutes."]}}